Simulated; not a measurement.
{"formula": "Hf2AsTe2", "space_group": "R-3m", "property": "Bader charges", "method": {"name": "r²SCAN+rVV10, with Bader's analysis of the density", "program": "our DFT code", "known_error": "In our tests on over 100 crystals, our DFT code's and VASP's mean charges of an element differed by 0.01 e in the median, and by about 0.3 e at most, in perchlorates, where our DFT code's match a calculation with all the electrons."}, "notes": ["A Bader charge is not an oxidation state: in a salt it's usually smaller, and in an alloy it also counts how the atoms share the space.", "Our own script averages the atoms' charges, and gives any maximum of the density on a bond between two like atoms of a non-metal or metalloid to those atoms.", "Electrons between the atoms, as in an electride, count as an atom's unless the density has a maximum there.", "The values leave out spin–orbit coupling."], "structure": {"cell": {"a": 3.876, "c": 29.724}, "sites": [["Hf", "6c", 0, 0, 0.3839], ["As", "3a", 0, 0, 0], ["Te", "6c", 0, 0, 0.2221]], "relaxed_in": "r²SCAN+rVV10", "starting_structure": "a calculated one, made by putting other elements into a structure from the Materials Project or the Crystallography Open Database and relaxing it with the learned potential PET-OMat"}, "values": {"mean_charges_e": {"Hf": 1.73, "As": -1.77, "Te": -0.85}, "mean_basin_volumes_Å3": {"Hf": 14.4, "As": 25.8, "Te": 37.1}}, "ground_state": {"method": "r²SCAN+rVV10", "program": "our DFT code", "energy_above_hull_meV_per_atom": 0, "magnetic_order": "none"}, "run_times": {"this_property": ["Our DFT code, r²SCAN+rVV10 single point with Bader charges (5 atoms, 784 k-points): 22 s on 4 vCPUs (AMD EPYC)."]}}